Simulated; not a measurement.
{"formula": "ZnFe2O4", "space_group": "Fd-3m", "property": "the optical frequencies, with the atoms that move in each", "method": {"name": "lattice dynamics at Γ, starting from the crystal as relaxed in HSE06+D3", "program": "our DFT code", "run_in": "HSE06+D3", "as_run": ["Our DFT code calculated the vibrations at Γ by perturbation theory in HSE06+D3, for the relaxed crystal, in its magnetic order. The force constants come from a coarser k-mesh than usual, on which soft polar vibrations come out too soft."], "in_general": "The harmonic frequencies at the zone centre of the primitive cell are calculated in the ground state's own method and magnetic order, for a metal or an insulator. They leave out the longitudinal shift, anharmonicity and the rest of the zone, so they can't show that a crystal is stable. Against 15 or more crystals' measurements, r²SCAN's and HSE06's highest frequency was typically 2 or 3% off, more if soft. Our DFT code gives the force constants, or VASP the forces on displaced atoms, from which our own scripts take them. The scripts impose the crystal's symmetry and the acoustic sum rule, and find the modes."}, "notes": ["Our DFT code calculated the vibrations at Γ by perturbation theory in HSE06+D3, for the relaxed crystal, in its magnetic order. The force constants come from a coarser k-mesh than usual, on which soft polar vibrations come out too soft."], "values": {"lowest_optical_vibration_at_Γ_in_cm⁻¹": 125, "highest_vibration_at_Γ_without_the_longitudinal_shift_in_cm⁻¹": 694}, "structure": {"origin_choice": 2, "cell": {"a": 8.4}, "sites": [["Zn", "8a", 0.125, 0.125, 0.125], ["Fe", "16d", 0.5, 0.5, 0.5], ["O", "32e", 0.2601, 0.2601, 0.2601]], "relaxed_in": "HSE06+D3", "starting_structure": "a measured one from the Crystallography Open Database"}, "notes_on_the_results": {"notes": ["Optical vibrations at Γ in cm⁻¹, each with the element that has the largest share of its kinetic energy: 125 (×3, 92% Fe), 173 (×3, 53% Zn), 182 (×3, 95% Zn), 219 (×2, 100% Fe), 315 (×3, 46% O), 338 (×3, 100% O), 361 (×2, 100% O), 366 (×3, 58% Fe), 374 (×3, 92% O), 436 (96% Fe), 470 (×3, 95% O), 498 (×2, 100% O), 544 (×3, 85% O), 598 (×3, 99% O), 664 (96% O), 694 (100% O). In a polar crystal these are the transverse frequencies.", "Each element's frequency in cm⁻¹, if one of its atoms moved in every primitive cell, all in step, with the other atoms held, as a root mean square over sites and directions: Zn 207, Fe 273 and O 463. The root mean square of all the frequencies at Γ, with the three acoustic ones as zero, is 387 cm⁻¹."]}, "run_times": {"this_calculation": ["Our DFT code, HSE06+D3 DFPT Γ-point phonons with their ground state (14 atoms, 3×3×3 k-mesh, spin-polarised): 4.8 min on 16 vCPUs (Intel Xeon)."]}}